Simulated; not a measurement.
{"formula": "Ca3Ga3TaSi2O14", "space_group": "P321", "property": "relaxed structure and ground state", "method": {"name": "r²SCAN+D4", "program": "dft", "in_general": "The crystal is relaxed with density functional theory in a plane-wave PAW code, using r²SCAN+D4, with spin. That is r²SCAN, a meta-GGA functional, with the D4 correction for dispersion forces. DFT starts from a learned potential's guess (PET-MAD or PET-OMat) where that lies near the starting structure, and from the starting structure too where the guess goes far. A few collinear magnetic orders are tried wherever a moment survives, and the relaxation keeps the starting symmetry unless such an order lowers it. All this is at 0 K, for perfectly ordered crystals, without zero-point energy, spin–orbit coupling or a Hubbard U. D4 adds an attraction between pairs of atoms, whose strength goes by their elements, their numbers of neighbours and their estimated charges, and a term for triples. For many elements the pairs' strength can change abruptly with the number of neighbours, which put steps of up to 40 meV per atom in the energies of their measured crystals as we scaled the cells. Such steps turned up with Be, Na, Mg, K, Ca, Cr, Mn, Fe, Co, Ni, Rb, Sr, Tc, Ru, Pd, In, Sn, Cs, Ba, Eu, Re, Os, Tl and Pb, though seldom with some of them. Smaller ones, of up to about 7 meV per atom, also turned up with some of the other elements, most often Mo and W."}, "notes": ["The dispersion term of r²SCAN+D4 can change abruptly with an atom's number of neighbours. As we scaled measured crystals' cells, this put steps of up to 25 meV per atom in the energies of some with Ca. We didn't check this crystal or its elements' references for such a step. One could make its cell and energy wrong."], "structure": {"cell": {"a": 8.076, "c": 4.968}, "sites": [["Ca", "3e", 0.424, 0, 0], ["Ga", "3f", 0.7455, 0, 0.5], ["Ta", "1a", 0, 0, 0], ["Si", "2d", "1/3", "2/3", 0.5515], ["O", "2d", "1/3", "2/3", 0.2303], ["O", "6g", 0.0836, 0.2254, 0.2365], ["O", "6g", 0.1553, 0.6793, 0.6912]], "relaxed_in": "r²SCAN+D4", "starting_structure": "a measured one from the Crystallography Open Database", "before_relaxation": {"space_group": "P321", "cell": {"a": 8.108, "c": 4.985}, "sites": [["Ca", "3e", 0.4241, 0, 0], ["Ga", "3f", 0.7457, 0, 0.5], ["Ta", "1a", 0, 0, 0], ["Si", "2d", "1/3", "2/3", 0.5502], ["O", "2d", "1/3", "2/3", 0.2305], ["O", "6g", 0.0849, 0.225, 0.2367], ["O", "6g", 0.1572, 0.6806, 0.6871]]}}, "values": {"volume_Å3_per_atom": 12.2, "density_g_per_cm3": 4.68, "formation_energy_eV_per_atom": -2.945, "band_gap_eV": 4.79, "least_direct_gap_eV": 4.88, "magnetic_order": "none"}, "measured": ["Measured at an unlisted temperature: a = 8.108 Å and c = 4.985 Å (Zeitschrift für Kristallographie - New Crystal Structures 218, 389, 2003; COD 8100499). The relaxed volume is 1.1% smaller. In the measured cell, the relaxed fractional coordinates put every atom within 0.03 Å of its measured place."], "notes_on_the_results": {"notes": ["Relaxed Ca₃Ga₃TaSi₂O₁₄: space group P321, 23 atoms in the primitive cell, 12.20 Å³ per atom, 4.68 g/cm³", "Neighbours: Ca has 8 O (4 at 2.34 to 2.36 and 4 at 2.67 to 2.85 Å). Ga has 4 O (2 at 1.83 and 2 at 1.85 Å) [GaO₄ tetrahedron, angles 102 to 128°]. Ta has 6 O at 1.98 Å [TaO₆ octahedron, angles 83 to 102°]. Si has 4 O (1 at 1.60 and 3 at 1.65 Å) [SiO₄ tetrahedron, angles 103 to 115°]. O1 has 1 Si at 1.60 Å and 3 Ca at 2.67 Å. O2 has 1 Ga at 1.83 Å, 1 Ta at 1.98 Å (Ga–O–Ta 116°) and 1 Ca at 2.34 Å. O3 has 1 Si at 1.65 Å, 1 Ga at 1.85 Å (Si–O–Ga 123°) and 2 Ca at 2.36 and 2.85 Å. The shortest Ga–Si distance is 3.07 Å, Ga–Ta 3.22 Å, Ca–Si 3.28 Å, Ca–Ta 3.42 Å, Ga–Ga 3.56 Å and Ca–Ga 3.59 Å.", "Formation energy: −2.945 eV per atom, from fcc Ca (space group Fm-3m), α-Ga (space group Cmce), bcc Ta (space group Im-3m), Si (space group Fd-3m) and O₂ molecules.", "Magnetism: no moments survive from a start with parallel spins.", "Band gap (r²SCAN+D4): 4.79 eV, indirect, from a point near k = (0, 0, 0.33) to Γ. The least direct gap is 4.88 eV, at Γ. Here k is in the reciprocal axes of the conventional cell."]}, "run_times": {"this_calculation": ["The learned potential PET-MAD, first guess at the structure, which DFT may not use (23 atoms): 10 s on 4 vCPUs (AMD EPYC).", "r²SCAN+D4 single point, 2 runs (23 atoms): 35 s (36 k-points, spin-polarised) and 51 s (180 k-points) on 4 vCPUs.", "r²SCAN+D4 relaxation (23 atoms, 36 k-points, 6 steps): 2.4 min on 4 vCPUs (Intel Xeon).", "r²SCAN+D4 single point with band energies (23 atoms, 36 k-points, bands at 55 k-points): 12 s on 16 vCPUs (AMD EPYC).", "r²SCAN+D4 single point with band energies (23 atoms, 36 k-points, bands at 16 k-points): 25 s on 4 vCPUs (Intel Xeon).", "Together these used 21 vCPU-minutes."]}}